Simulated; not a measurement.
{"material": "Hg₀.₅Mg₀.₅Se/In₀.₅₆₂₅Al₀.₄₃₇₅As₀.₅P₀.₁₈₇₅Sb₀.₃₁₂₅ on GaSb(110)", "family": "junctions between semiconductors of different families", "design": {"substrate": "GaSb", "face": "110", "first": "Hg0.5Mg0.5Se", "second": "In0.5625Al0.4375As0.5P0.1875Sb0.3125"}, "junction": "Hg₀.₅Mg₀.₅Se/In₀.₅₆₂₅Al₀.₄₃₇₅As₀.₅P₀.₁₈₇₅Sb₀.₃₁₂₅ on GaSb(110)", "substrate": "GaSb", "face": "110", "method": "VASP. Each layer is strained to the substrate's lattice and relaxed in r²SCAN+rVV10. Its band edges are HSE06's, plus the shift that spin–orbit coupling gives the valence edge in r²SCAN. A superlattice of the two, relaxed in r²SCAN, lines them up. An alloy's conduction edge is the centre of its lowest unfolded valley. Its valence edge comes from the centre of its cell's three top levels, split again by the standard three-band formula, with its parents' calculated splitting under this strain and the cell's own strength of spin–orbit coupling.", "check_against_measurements": {"summary": "Against 14 measured junctions between families, the barrier for holes missed by 0.38 eV on average and by up to 0.75. Ten have germanium or its tin alloy as one side, six of them from one laboratory, and all ten steps came out too large in size. Only two join a III–V to a II–VI, and both came out about 0.2 eV too small. The other two, with silicon and copper chloride, came out 0.6 eV too small, and silicon-rich layers were left out of these rules after that was seen. Ten were measured on (001), where the offset depends on the interface's make-up, and all were calculated on (110). Barriers for electrons missed by 0.34 on average, their changes were no better than predicting none, and the gaps weren't scored.", "properties": {"barrier for holes": {"bar": "missed, with values 0.38 eV off on average against a bar of 0.34, though its error in a change is 0.17 where predicting no change has 0.49", "least_change_taken_as_resolved": "0.65 eV"}}, "failed": {"barrier for electrons": "an error in a change of 0.34 eV, against a bar of 0.17 and 0.33 for predicting no change"}}, "limits": "The atoms are at rest and the interfaces abrupt. Each layer is taken as coherent and uniform, whether or not it could be grown so. This method's gaps are mostly too small, by up to about 0.3 eV in cubic III–V compounds, 0.5 in cubic II–VI ones and 0.9 in ZnO, so it can close a narrow gap that is really open. Real interfaces between families mix and dope each other, which is left out. Against the centre of the top levels in cells of 256 atoms, in r²SCAN without spin–orbit coupling, an alloy's valence edge was mostly within 0.04 eV, but up to 0.12 too low in alloys of very unlike anions, whose highest, partly localised level lay up to 0.18 above it. The small cell also mixes the valleys, so the conduction edge can lie 0.3 eV above the cell's lowest level, and is then uncertain by about 0.1.", "definition": "A barrier is the step in energy that a carrier meets in passing from the first layer into the second, as the mean of the superlattice's two interfaces. For electrons it is the second layer's conduction edge less the first's, and for holes the first layer's valence edge less the second's.", "barriers_eV": {"HSE06": {"electrons": 0.436, "holes": -0.886}, "HSE06 with spin–orbit coupling": {"electrons": 0.436, "holes": -0.919}}, "alignment_as_calculated": "of type II, with electrons in the first layer and holes in the second, whose edges lie 0.41 eV apart (within the method's error of touching), though its smaller barrier is near enough to zero for the method's error to change the type", "first_layer": {"material": "Hg0.5Mg0.5Se", "cell": "one special quasirandom structure of 32 atoms", "unstrained_a_by_Vegards_law_A": 6.048, "mean_strain_in_plane_percent": 1.01, "strain_along_growth_axis_percent": -1.16, "mean_tensile_stress_in_plane_GPa": 0.8, "mean_bond_lengths_A": {"Hg–Se": 2.677, "Mg–Se": 2.579}, "band_gap_eV": {"HSE06": 1.39, "HSE06 with spin–orbit coupling": 1.327}, "HSE06_valleys_above_conduction_edge_eV": {"Γ": [0.0], "L": [1.49, 1.48, 1.6, 1.6], "X": [2.34, 2.34, 2.4], "Δ": [2.43, 2.42, 2.43]}, "splitting_of_top_two_valence_bands_from_its_parents_under_this_strain_eV": 0.063, "small_cells_own_highest_level_above_the_valence_edge_eV": 0.049, "structure_before_relaxing": {"cell_A": [[8.639, 0.0, 0.0], [0.0, 12.218, 0.0], [0.0, 0.0, 8.502]], "symbols": ["Hg", "Se", "Hg", "Se", "Mg", "Se", "Hg", "Se", "Hg", "Se", "Hg", "Se", "Hg", "Se", "Mg", "Se", "Mg", "Se", "Hg", "Se", "Mg", "Se", "Mg", "Se", "Hg", "Se", "Mg", "Se", "Mg", "Se", "Mg", "Se"], "positions_A": [[0.0, 0.0, 1.063], [0.0, 1.527, 3.188], [2.16, 3.054, 3.188], [2.16, 4.582, 1.063], [0.0, 0.0, 5.314], [0.0, 1.527, 7.439], [2.16, 3.054, 7.439], [2.16, 4.582, 5.314], [0.0, 6.109, 1.063], [0.0, 7.636, 3.188], [2.16, 9.164, 3.188], [2.16, 10.691, 1.063], [0.0, 6.109, 5.314], [0.0, 7.636, 7.439], [2.16, 9.164, 7.439], [2.16, 10.691, 5.314], [4.32, 0.0, 1.063], [4.32, 1.527, 3.188], [6.48, 3.054, 3.188], [6.48, 4.582, 1.063], [4.32, 0.0, 5.314], [4.32, 1.527, 7.439], [6.48, 3.054, 7.439], [6.48, 4.582, 5.314], [4.32, 6.109, 1.063], [4.32, 7.636, 3.188], [6.48, 9.164, 3.188], [6.48, 10.691, 1.063], [4.32, 6.109, 5.314], [4.32, 7.636, 7.439], [6.48, 9.164, 7.439], [6.48, 10.691, 5.314]]}, "structure_after_relaxing": {"cell_A": [[8.639, 0.0, 0.0], [0.0, 12.218, 0.0], [0.0, 0.0, 8.454]], "symbols": ["Hg", "Se", "Hg", "Se", "Mg", "Se", "Hg", "Se", "Hg", "Se", "Hg", "Se", "Hg", "Se", "Mg", "Se", "Mg", "Se", "Hg", "Se", "Mg", "Se", "Mg", "Se", "Hg", "Se", "Mg", "Se", "Mg", "Se", "Mg", "Se"], "positions_A": [[-0.033, -0.061, 1.011], [0.002, 1.445, 3.225], [2.171, 2.997, 3.182], [2.169, 4.594, 1.047], [-0.003, -0.082, 5.304], [-0.075, 1.532, 7.311], [2.175, 2.979, 7.369], [2.204, 4.657, 5.278], [-0.005, 6.135, 1.04], [-0.049, 7.737, 3.174], [2.198, 9.194, 3.201], [2.227, 10.707, 0.991], [-0.031, 6.118, 5.305], [-0.011, 7.799, 7.398], [2.184, 9.146, 7.4], [2.173, 10.761, 5.387], [4.33, -0.016, 1.04], [4.322, 1.406, 3.176], [6.476, 3.011, 3.208], [6.494, 4.532, 1.012], [4.327, -0.035, 5.303], [4.397, 1.471, 7.393], [6.455, 3.024, 7.383], [6.4, 4.603, 5.357], [4.353, 6.137, 1.032], [4.4, 7.661, 3.232], [6.467, 9.206, 3.185], [6.385, 10.638, 1.048], [4.321, 6.133, 5.295], [4.328, 7.719, 7.317], [6.453, 9.191, 7.374], [6.472, 10.711, 5.283]]}}, "second_layer": {"material": "In0.5625Al0.4375As0.5P0.1875Sb0.3125", "cell": "one special quasirandom structure of 32 atoms", "unstrained_a_by_Vegards_law_A": 6.01, "mean_strain_in_plane_percent": 1.65, "strain_along_growth_axis_percent": -1.06, "mean_tensile_stress_in_plane_GPa": 2.3, "mean_bond_lengths_A": {"Al–As": 2.509, "Al–P": 2.45, "Al–Sb": 2.658, "In–As": 2.659, "In–P": 2.608, "In–Sb": 2.791}, "band_gap_eV": {"HSE06": 0.94, "HSE06 with spin–orbit coupling": 0.844}, "HSE06_valleys_above_conduction_edge_eV": {"Γ": [0.0], "L": [0.56, 0.54, 0.76, 0.75], "X": [0.87, 0.87, 0.77], "Δ": [0.9, 0.9, 0.86]}, "splitting_of_top_two_valence_bands_from_its_parents_under_this_strain_eV": 0.138, "small_cells_own_highest_level_above_the_valence_edge_eV": 0.027, "structure_before_relaxing": {"cell_A": [[8.639, 0.0, 0.0], [0.0, 12.218, 0.0], [0.0, 0.0, 8.417]], "symbols": ["Al", "Sb", "In", "As", "Al", "Sb", "Al", "P", "In", "As", "Al", "As", "Al", "Sb", "Al", "As", "In", "As", "In", "Sb", "Al", "Sb", "In", "P", "In", "As", "In", "As", "In", "As", "In", "P"], "positions_A": [[0.0, 0.0, 1.052], [0.0, 1.527, 3.156], [2.16, 3.054, 3.156], [2.16, 4.582, 1.052], [0.0, 0.0, 5.26], [0.0, 1.527, 7.364], [2.16, 3.054, 7.364], [2.16, 4.582, 5.26], [0.0, 6.109, 1.052], [0.0, 7.636, 3.156], [2.16, 9.164, 3.156], [2.16, 10.691, 1.052], [0.0, 6.109, 5.26], [0.0, 7.636, 7.364], [2.16, 9.164, 7.364], [2.16, 10.691, 5.26], [4.32, 0.0, 1.052], [4.32, 1.527, 3.156], [6.48, 3.054, 3.156], [6.48, 4.582, 1.052], [4.32, 0.0, 5.26], [4.32, 1.527, 7.364], [6.48, 3.054, 7.364], [6.48, 4.582, 5.26], [4.32, 6.109, 1.052], [4.32, 7.636, 3.156], [6.48, 9.164, 3.156], [6.48, 10.691, 1.052], [4.32, 6.109, 5.26], [4.32, 7.636, 7.364], [6.48, 9.164, 7.364], [6.48, 10.691, 5.26]]}, "structure_after_relaxing": {"cell_A": [[8.639, 0.0, 0.0], [0.0, 12.218, 0.0], [0.0, 0.0, 8.409]], "symbols": ["Al", "Sb", "In", "As", "Al", "Sb", "Al", "P", "In", "As", "Al", "As", "Al", "Sb", "Al", "As", "In", "As", "In", "Sb", "Al", "Sb", "In", "P", "In", "As", "In", "As", "In", "As", "In", "P"], "positions_A": [[0.046, -0.212, 1.028], [0.01, 1.333, 3.169], [2.214, 3.056, 3.234], [2.193, 4.513, 0.987], [-0.012, -0.247, 5.267], [0.121, 1.422, 7.327], [2.13, 3.205, 7.261], [2.071, 4.626, 5.307], [0.132, 6.162, 1.158], [0.131, 7.661, 3.323], [2.141, 9.16, 3.22], [2.094, 10.537, 1.08], [0.038, 5.994, 5.175], [0.089, 7.676, 7.232], [2.226, 9.265, 7.304], [2.187, 10.663, 5.227], [4.276, -0.057, 1.128], [4.298, 1.431, 3.306], [6.413, 3.007, 3.309], [6.439, 4.659, 1.084], [4.326, -0.146, 5.18], [4.221, 1.545, 7.224], [6.532, 3.116, 7.194], [6.566, 4.75, 5.208], [4.177, 6.271, 1.036], [4.208, 7.779, 3.195], [6.518, 9.168, 3.228], [6.549, 10.725, 1.07], [4.277, 6.11, 5.258], [4.204, 7.799, 7.307], [6.408, 9.263, 7.288], [6.45, 10.82, 5.234]]}}, "superlattice_before_relaxing": {"cell_A": [[8.639, 0.0, 0.0], [0.0, 12.218, 0.0], [0.0, 0.0, 33.726]], "symbols": ["Hg", "Se", "Hg", "Se", "Mg", "Se", "Hg", "Se", "Hg", "Se", "Hg", "Se", "Hg", "Se", "Mg", "Se", "Mg", "Se", "Hg", "Se", "Mg", "Se", "Mg", "Se", "Hg", "Se", "Mg", "Se", "Mg", "Se", "Mg", "Se", "Hg", "Se", "Hg", "Se", "Mg", "Se", "Hg", "Se", "Hg", "Se", "Hg", "Se", "Hg", "Se", "Mg", "Se", "Mg", "Se", "Hg", "Se", "Mg", "Se", "Mg", "Se", "Hg", "Se", "Mg", "Se", "Mg", "Se", "Mg", "Se", "Al", "Sb", "In", "As", "Al", "Sb", "Al", "P", "In", "As", "Al", "As", "Al", "Sb", "Al", "As", "In", "As", "In", "Sb", "Al", "Sb", "In", "P", "In", "As", "In", "As", "In", "As", "In", "P", "Al", "Sb", "In", "As", "Al", "Sb", "Al", "P", "In", "As", "Al", "As", "Al", "Sb", "Al", "As", "In", "As", "In", "Sb", "Al", "Sb", "In", "P", "In", "As", "In", "As", "In", "As", "In", "P"], "positions_A": [[8.606, 12.157, 1.011], [0.002, 1.445, 3.225], [2.171, 2.997, 3.182], [2.169, 4.594, 1.047], [8.636, 12.136, 5.304], [8.564, 1.532, 7.311], [2.175, 2.979, 7.369], [2.204, 4.657, 5.278], [8.634, 6.135, 1.04], [8.59, 7.737, 3.174], [2.198, 9.194, 3.201], [2.227, 10.707, 0.991], [8.609, 6.118, 5.305], [8.629, 7.799, 7.398], [2.184, 9.146, 7.4], [2.173, 10.761, 5.387], [4.33, 12.202, 1.04], [4.322, 1.406, 3.176], [6.476, 3.011, 3.208], [6.494, 4.532, 1.012], [4.327, 12.183, 5.303], [4.397, 1.471, 7.393], [6.455, 3.024, 7.383], [6.4, 4.603, 5.357], [4.353, 6.137, 1.032], [4.4, 7.661, 3.232], [6.467, 9.206, 3.185], [6.385, 10.638, 1.048], [4.321, 6.133, 5.295], [4.328, 7.719, 7.317], [6.453, 9.191, 7.374], [6.472, 10.711, 5.283], [8.606, 12.157, 9.465], [0.002, 1.445, 11.679], [2.171, 2.997, 11.636], [2.169, 4.594, 9.501], [8.636, 12.136, 13.758], [8.564, 1.532, 15.765], [2.175, 2.979, 15.823], [2.204, 4.657, 13.732], [8.634, 6.135, 9.494], [8.59, 7.737, 11.628], [2.198, 9.194, 11.655], [2.227, 10.707, 9.445], [8.609, 6.118, 13.759], [8.629, 7.799, 15.852], [2.184, 9.146, 15.854], [2.173, 10.761, 13.841], [4.33, 12.202, 9.494], [4.322, 1.406, 11.63], [6.476, 3.011, 11.662], [6.494, 4.532, 9.466], [4.327, 12.183, 13.757], [4.397, 1.471, 15.847], [6.455, 3.024, 15.837], [6.4, 4.603, 13.811], [4.353, 6.137, 9.486], [4.4, 7.661, 11.686], [6.467, 9.206, 11.639], [6.385, 10.638, 9.502], [4.321, 6.133, 13.749], [4.328, 7.719, 15.771], [6.453, 9.191, 15.828], [6.472, 10.711, 13.737], [0.046, 12.006, 17.936], [0.01, 1.333, 20.077], [2.214, 3.056, 20.142], [2.193, 4.513, 17.895], [8.627, 11.971, 22.175], [0.121, 1.422, 24.235], [2.13, 3.205, 24.169], [2.071, 4.626, 22.215], [0.132, 6.162, 18.066], [0.131, 7.661, 20.231], [2.141, 9.16, 20.128], [2.094, 10.537, 17.988], [0.038, 5.994, 22.082], [0.089, 7.676, 24.14], [2.226, 9.265, 24.212], [2.187, 10.663, 22.135], [4.276, 12.161, 18.035], [4.298, 1.431, 20.213], [6.413, 3.007, 20.217], [6.439, 4.659, 17.992], [4.326, 12.072, 22.087], [4.221, 1.545, 24.131], [6.532, 3.116, 24.102], [6.566, 4.75, 22.116], [4.177, 6.271, 17.944], [4.208, 7.779, 20.103], [6.518, 9.168, 20.136], [6.549, 10.725, 17.978], [4.277, 6.11, 22.166], [4.204, 7.799, 24.215], [6.408, 9.263, 24.196], [6.45, 10.82, 22.142], [0.046, 12.006, 26.345], [0.01, 1.333, 28.486], [2.214, 3.056, 28.551], [2.193, 4.513, 26.304], [8.627, 11.971, 30.584], [0.121, 1.422, 32.644], [2.13, 3.205, 32.579], [2.071, 4.626, 30.624], [0.132, 6.162, 26.475], [0.131, 7.661, 28.64], [2.141, 9.16, 28.537], [2.094, 10.537, 26.397], [0.038, 5.994, 30.492], [0.089, 7.676, 32.55], [2.226, 9.265, 32.621], [2.187, 10.663, 30.544], [4.276, 12.161, 26.445], [4.298, 1.431, 28.623], [6.413, 3.007, 28.627], [6.439, 4.659, 26.402], [4.326, 12.072, 30.497], [4.221, 1.545, 32.541], [6.532, 3.116, 32.511], [6.566, 4.75, 30.525], [4.177, 6.271, 26.353], [4.208, 7.779, 28.512], [6.518, 9.168, 28.545], [6.549, 10.725, 26.387], [4.277, 6.11, 30.576], [4.204, 7.799, 32.624], [6.408, 9.263, 32.605], [6.45, 10.82, 30.551]]}, "superlattice_after_relaxing": {"cell_A": [[8.639, 0.0, 0.0], [0.0, 12.218, 0.0], [0.0, 0.0, 33.726]], "symbols": ["Hg", "Se", "Hg", "Se", "Mg", "Se", "Hg", "Se", "Hg", "Se", "Hg", "Se", "Hg", "Se", "Mg", "Se", "Mg", "Se", "Hg", "Se", "Mg", "Se", "Mg", "Se", "Hg", "Se", "Mg", "Se", "Mg", "Se", "Mg", "Se", "Hg", "Se", "Hg", "Se", "Mg", "Se", "Hg", "Se", "Hg", "Se", "Hg", "Se", "Hg", "Se", "Mg", "Se", "Mg", "Se", "Hg", "Se", "Mg", "Se", "Mg", "Se", "Hg", "Se", "Mg", "Se", "Mg", "Se", "Mg", "Se", "Al", "Sb", "In", "As", "Al", "Sb", "Al", "P", "In", "As", "Al", "As", "Al", "Sb", "Al", "As", "In", "As", "In", "Sb", "Al", "Sb", "In", "P", "In", "As", "In", "As", "In", "As", "In", "P", "Al", "Sb", "In", "As", "Al", "Sb", "Al", "P", "In", "As", "Al", "As", "Al", "Sb", "Al", "As", "In", "As", "In", "Sb", "Al", "Sb", "In", "P", "In", "As", "In", "As", "In", "As", "In", "P"], "positions_A": [[8.605, 12.346, 0.942], [0.004, 1.354, 3.323], [2.168, 2.895, 3.067], [2.178, 4.514, 0.913], [8.632, 12.015, 5.361], [8.581, 1.396, 7.365], [2.188, 2.867, 7.319], [2.206, 4.526, 5.22], [8.607, 6.184, 0.923], [8.579, 7.601, 3.221], [2.193, 9.005, 3.199], [2.195, 10.584, 0.943], [8.599, 5.976, 5.34], [8.63, 7.671, 7.426], [2.17, 9.035, 7.377], [2.169, 10.642, 5.363], [4.301, 12.096, 1.13], [4.299, 1.282, 3.255], [6.456, 2.876, 3.202], [6.441, 4.571, 1.125], [4.333, 12.044, 5.363], [4.407, 1.344, 7.43], [6.477, 2.881, 7.386], [6.39, 4.468, 5.376], [4.327, 6.289, 0.868], [4.417, 7.545, 3.267], [6.479, 9.088, 3.22], [6.434, 10.638, 1.143], [4.321, 5.997, 5.305], [4.311, 7.596, 7.32], [6.451, 9.045, 7.384], [6.476, 10.589, 5.315], [8.607, 12.005, 9.516], [-0.01, 1.319, 11.716], [2.173, 2.863, 11.653], [2.166, 4.445, 9.501], [8.643, 11.996, 13.767], [8.671, 1.276, 15.894], [2.189, 3.093, 16.158], [2.217, 4.463, 13.793], [8.648, 6.009, 9.524], [8.583, 7.586, 11.678], [2.206, 9.02, 11.649], [2.228, 10.554, 9.451], [8.634, 5.915, 13.777], [8.656, 7.688, 15.855], [2.164, 9.136, 15.9], [2.168, 10.625, 13.817], [4.321, 12.059, 9.509], [4.316, 1.257, 11.64], [6.453, 2.883, 11.59], [6.49, 4.422, 9.436], [4.319, 12.024, 13.75], [4.32, 1.355, 15.814], [6.504, 2.729, 15.728], [6.406, 4.417, 13.786], [4.33, 6.015, 9.487], [4.414, 7.499, 11.719], [6.466, 9.062, 11.637], [6.376, 10.493, 9.511], [4.317, 5.955, 13.769], [4.295, 7.663, 15.745], [6.472, 9.103, 15.82], [6.475, 10.585, 13.714], [0.005, 12.059, 17.889], [-0.012, 1.438, 20.011], [2.206, 3.123, 20.252], [2.173, 4.718, 18.131], [8.632, 12.091, 22.128], [0.125, 1.545, 24.193], [2.129, 3.332, 24.2], [2.069, 4.75, 22.264], [0.022, 6.231, 18.084], [0.112, 7.779, 20.213], [2.13, 9.292, 20.13], [2.062, 10.644, 18.042], [0.033, 6.11, 22.072], [0.094, 7.806, 24.118], [2.23, 9.394, 24.215], [2.194, 10.778, 22.144], [4.313, 12.111, 18.058], [4.328, 1.541, 20.147], [6.429, 3.164, 20.192], [6.463, 4.578, 17.804], [4.332, 12.201, 22.05], [4.214, 1.668, 24.107], [6.53, 3.231, 24.101], [6.561, 4.872, 22.118], [4.29, 6.266, 18.025], [4.223, 7.912, 20.078], [6.526, 9.322, 20.13], [6.573, 10.699, 17.879], [4.274, 6.239, 22.148], [4.204, 7.923, 24.2], [6.409, 9.385, 24.188], [6.452, 10.95, 22.145], [0.046, 12.135, 26.307], [0.013, 1.451, 28.454], [2.219, 3.174, 28.554], [2.193, 4.64, 26.321], [8.626, 12.09, 30.558], [0.094, 1.684, 32.482], [2.191, 3.309, 32.52], [2.084, 4.768, 30.603], [0.131, 6.29, 26.451], [0.13, 7.795, 28.612], [2.139, 9.302, 28.522], [2.094, 10.673, 26.39], [0.04, 6.125, 30.46], [0.097, 7.8, 32.504], [2.258, 9.345, 32.581], [2.198, 10.793, 30.542], [4.28, 12.293, 26.428], [4.304, 1.553, 28.615], [6.417, 3.134, 28.661], [6.445, 4.773, 26.415], [4.331, 12.251, 30.532], [4.214, 1.613, 32.659], [6.442, 3.266, 32.543], [6.554, 4.9, 30.557], [4.185, 6.391, 26.333], [4.209, 7.929, 28.471], [6.52, 9.313, 28.539], [6.552, 10.856, 26.376], [4.276, 6.245, 30.508], [4.224, 7.874, 32.582], [6.405, 9.339, 32.55], [6.447, 10.965, 30.561]]}, "run_times": ["r²SCAN+rVV10 relaxation of a strained layer in VASP, 2 runs (32 atoms): 1,993 to 3,197 s each on 16 vCPUs (AMD EPYC).", "r²SCAN and HSE06 levels of a strained layer in VASP, 2 runs (32 atoms): 1,961 to 2,244 s each on 16 vCPUs (AMD EPYC).", "r²SCAN levels of a strained layer, without and with spin–orbit coupling, in VASP, 2 runs (32 atoms): 485 to 878 s each on 16 vCPUs (AMD EPYC).", "r²SCAN relaxation of the superlattice in VASP, 2 runs (128 atoms): 2,420 to 4,776 s each on 60 vCPUs (AMD EPYC)."]}